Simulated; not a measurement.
{"material": "amorphous Nb₀.₈Hf₀.₂O₂.₄ on 4H-SiC", "family": "amorphous insulators on GaN and silicon carbide", "design": {"channel": "4H-SiC", "host": "Nb", "guest": "Hf", "share": 0.2, "nitrogen": 0}, "what": "one periodic stack of amorphous Nb₀.₈Hf₀.₂O₂.₄ and 4H-SiC(0001), with two interfaces", "formula": "Hf5Nb20C120H24O72Si120", "method": "Quenched from the melt with the learned potential PET-MAD, and partly relaxed in r²SCAN with the channel's inner planes held. The barriers use this stack's line-up, HSE06 edges for the channel, and dielectric-dependent PBE0 edges for the vibrating glass. The channel is two mirrored halves, whose backs are capped with hydrogen and face each other across a gap.", "check_against_measurements": {"summary": "Barriers for holes were compared with 18 photoemission values from three groups, mostly of simple oxides on GaN. A change of insulator within one group's values was 0.63 eV off, against 1.03 eV for predicting no change, but among the metal oxides alone it was hardly better than predicting no change. Barriers for electrons failed the same check (1.6 eV off, no better than no change), and oxynitrides, the interface's own dipole and the other properties are unchecked.", "properties": {"barrier for holes": {"bar": "missed, with an error in a change of 0.63 eV, where 0.5 was allowed and predicting no change gives 1.03", "least_change_taken_as_resolved": "0.65 eV"}}, "failed": {"barrier for electrons": "an error in a change of 1.63 eV, against a bar of 0.50 and 1.60 for predicting no change"}}, "known_limit": "Against 12 measured cases on GaN and SiC, ten of this method's conduction edges were within about 0.8 eV, as often high as low. MgO's was about 3 eV too low, and that of an oxide of Al and Ti 1.5 eV too high. So a change in the barrier for electrons between insulators was no better than predicting none.", "caveats": ["By our own rule, a cell is partly crystallised if its cations' strongest Bragg peak is over half a perfect crystal's. Glassy ones have 0.15 to 0.4 of it, and some lie between.", "The hybrid's gaps of these glasses can miss those of real films by about 2 eV either way. Silica's is 9.9 eV against a measured 8.9 (Afanas'ev and Stesmans, 2000), and MgO's barriers on GaN are 2.3 eV for holes and 0.1 for electrons, against a measured 1.2 and 2.8 (Supardan and colleagues, 2019)."], "quench_ps": 13.8, "partly_crystallised": false, "strongest_bragg_peak_of_the_cations": 0.412, "barriers_ev": {"electrons": -0.326, "holes": 2.327}, "r2scan_gap_at_one_k_point_ev": 1.854, "largest_force_left_ev_angstrom": 0.863, "structure_from_learned_potential": {"lattice_angstrom": [[9.228, 5.328, 0.0], [-9.228, 5.328, 0.0], [0.0, 0.0, 46.502]], "sites_fractional": [["Si", 0.9994, 0.5014, 0.5897], ["Si", 0.1685, 0.8368, 0.5891], ["Si", 0.0014, 0.0011, 0.5882], ["Si", 0.1683, 0.3345, 0.5893], ["Si", 0.3339, 0.6682, 0.59], ["Si", 0.3356, 0.1662, 0.59], ["Si", 0.5014, 0.5048, 0.5883], ["Si", 0.6667, 0.8317, 0.5896], ["Si", 0.5, 0.9983, 0.5888], ["Si", 0.6648, 0.3312, 0.5896], ["Si", 0.8286, 0.6682, 0.5906], ["Si", 0.8353, 0.1657, 0.5888], ["C", 0.1671, 0.6682, 0.5763], ["C", 0.3353, 0.0014, 0.5753], ["C", 0.169, 0.1681, 0.5759], ["C", 0.3328, 0.5017, 0.5757], ["C", 0.5003, 0.832, 0.5758], ["C", 0.4998, 0.3344, 0.5763], ["C", 0.6673, 0.6686, 0.5746], ["C", 0.8334, 0.9989, 0.5758], ["C", 0.668, 0.1664, 0.5761], ["C", 0.8319, 0.5009, 0.5772], ["C", 0.9987, 0.8323, 0.5761], ["C", 0.0003, 0.3342, 0.5759], ["Si", 0.1669, 0.667, 0.5355], ["Si", 0.3336, 0.0003, 0.5351], ["Si", 0.1674, 0.1671, 0.5353], ["Si", 0.3332, 0.5006, 0.5352], ["Si", 0.4997, 0.8325, 0.5353], ["Si", 0.4997, 0.3333, 0.5355], ["Si", 0.667, 0.6672, 0.5349], ["Si", 0.8331, 0.9994, 0.5352], ["Si", 0.6669, 0.1667, 0.5353], ["Si", 0.8329, 0.5004, 0.5358], ["Si", 0.9993, 0.8327, 0.5354], ["Si", 0.0, 0.3335, 0.5353], ["C", 0.1667, 0.5, 0.5217], ["C", 0.3333, 0.8333, 0.5217], ["C", 0.1667, 1.0, 0.5217], ["C", 0.3333, 0.3333, 0.5217], ["C", 0.5, 0.6667, 0.5217], ["C", 0.5, 0.1667, 0.5217], ["C", 0.6667, 0.5, 0.5217], ["C", 0.8333, 0.8333, 0.5217], ["C", 0.6667, 1.0, 0.5217], ["C", 0.8333, 0.3333, 0.5217], ["C", 0.0, 0.6667, 0.5217], ["C", 0.0, 0.1667, 0.5217], ["Si", 0.1667, 0.5, 0.481], ["Si", 0.3333, 0.8333, 0.481], ["Si", 0.1667, 1.0, 0.481], ["Si", 0.3333, 0.3333, 0.481], ["Si", 0.5, 0.6667, 0.481], ["Si", 0.5, 0.1667, 0.481], ["Si", 0.6667, 0.5, 0.481], ["Si", 0.8333, 0.8333, 0.481], ["Si", 0.6667, 1.0, 0.481], ["Si", 0.8333, 0.3333, 0.481], ["Si", 0.0, 0.6667, 0.481], ["Si", 0.0, 0.1667, 0.481], ["C", 0.1667, 0.6667, 0.4675], ["C", 0.3333, 0.0, 0.4675], ["C", 0.1667, 0.1667, 0.4675], ["C", 0.3333, 0.5, 0.4675], ["C", 0.5, 0.8333, 0.4675], ["C", 0.5, 0.3333, 0.4675], ["C", 0.6667, 0.6667, 0.4675], ["C", 0.8333, 0.0, 0.4675], ["C", 0.6667, 0.1667, 0.4675], ["C", 0.8333, 0.5, 0.4675], ["C", 0.0, 0.8333, 0.4675], ["C", 0.0, 0.3333, 0.4675], ["Si", 0.1667, 0.6667, 0.4269], ["Si", 0.3333, 0.0, 0.4269], ["Si", 0.1667, 0.1667, 0.4269], ["Si", 0.3333, 0.5, 0.4269], ["Si", 0.5, 0.8333, 0.4269], ["Si", 0.5, 0.3333, 0.4269], ["Si", 0.6667, 0.6667, 0.4269], ["Si", 0.8333, 0.0, 0.4269], ["Si", 0.6667, 0.1667, 0.4269], ["Si", 0.8333, 0.5, 0.4269], ["Si", 0.0, 0.8333, 0.4269], ["Si", 0.0, 0.3333, 0.4269], ["C", 1.0, 0.5, 0.4135], ["C", 0.1667, 0.8333, 0.4135], ["C", 0.0, 0.0, 0.4135], ["C", 0.1667, 0.3333, 0.4135], ["C", 0.3333, 0.6667, 0.4135], ["C", 0.3333, 0.1667, 0.4135], ["C", 0.5, 0.5, 0.4135], ["C", 0.6667, 0.8333, 0.4135], ["C", 0.5, 1.0, 0.4135], ["C", 0.6667, 0.3333, 0.4135], ["C", 0.8333, 0.6667, 0.4135], ["C", 0.8333, 0.1667, 0.4135], ["Si", 1.0, 0.5, 0.3727], ["Si", 0.1667, 0.8333, 0.3727], ["Si", 0.0, 0.0, 0.3727], ["Si", 0.1667, 0.3333, 0.3727], ["Si", 0.3333, 0.6667, 0.3727], ["Si", 0.3333, 0.1667, 0.3727], ["Si", 0.5, 0.5, 0.3727], ["Si", 0.6667, 0.8333, 0.3727], ["Si", 0.5, 1.0, 0.3727], ["Si", 0.6667, 0.3333, 0.3727], ["Si", 0.8333, 0.6667, 0.3727], ["Si", 0.8333, 0.1667, 0.3727], ["C", 0.1667, 0.6667, 0.3592], ["C", 0.3333, 0.0, 0.3592], ["C", 0.1667, 0.1667, 0.3592], ["C", 0.3333, 0.5, 0.3592], ["C", 0.5, 0.8333, 0.3592], ["C", 0.5, 0.3333, 0.3592], ["C", 0.6667, 0.6667, 0.3592], ["C", 0.8333, 0.0, 0.3592], ["C", 0.6667, 0.1667, 0.3592], ["C", 0.8333, 0.5, 0.3592], ["C", 0.0, 0.8333, 0.3592], ["C", 0.0, 0.3333, 0.3592], ["H", 0.1667, 0.6667, 0.3362], ["H", 0.3333, 0.0, 0.3362], ["H", 0.1667, 0.1667, 0.3362], ["H", 0.3333, 0.5, 0.3362], ["H", 0.5, 0.8333, 0.3362], ["H", 0.5, 0.3333, 0.3362], ["H", 0.6667, 0.6667, 0.3362], ["H", 0.8333, 0.0, 0.3362], ["H", 0.6667, 0.1667, 0.3362], ["H", 0.8333, 0.5, 0.3362], ["H", 0.0, 0.8333, 0.3362], ["H", 0.0, 0.3333, 0.3362], ["Si", 0.0072, 0.502, 0.999], ["Si", 0.1674, 0.8368, 0.9991], ["Si", 0.9977, 0.0068, 0.9995], ["Si", 0.1688, 0.3353, 0.0007], ["Si", 0.3344, 0.6693, 0.0016], ["Si", 0.3345, 0.1739, 0.9979], ["Si", 0.5023, 0.5053, 0.0013], ["Si", 0.6695, 0.8401, 0.9994], ["Si", 0.5015, 0.0046, 0.9995], ["Si", 0.6698, 0.3361, 0.9993], ["Si", 0.8415, 0.6734, 0.9978], ["Si", 0.8303, 0.1671, 0.0007], ["C", 0.1679, 0.6709, 0.0138], ["C", 0.3338, 0.0054, 0.0121], ["C", 0.1683, 0.1687, 0.0132], ["C", 0.3351, 0.5027, 0.0145], ["C", 0.5018, 0.8371, 0.0132], ["C", 0.5018, 0.3369, 0.0128], ["C", 0.6716, 0.6717, 0.0119], ["C", 0.8326, 0.0027, 0.0145], ["C", 0.6662, 0.1695, 0.0141], ["C", 0.8384, 0.5044, 0.0119], ["C", 0.0023, 0.8394, 0.0126], ["C", 0.0007, 0.3336, 0.0132], ["Si", 0.1664, 0.6674, 0.0541], ["Si", 0.3332, 0.0013, 0.0534], ["Si", 0.167, 0.1666, 0.0539], ["Si", 0.3335, 0.5002, 0.0546], ["Si", 0.5007, 0.8344, 0.054], ["Si", 0.4999, 0.3333, 0.0538], ["Si", 0.6682, 0.6678, 0.0535], ["Si", 0.8331, 0.0004, 0.0544], ["Si", 0.6665, 0.167, 0.0542], ["Si", 0.8345, 0.501, 0.0533], ["Si", 0.0003, 0.8343, 0.0536], ["Si", 1.0, 0.3333, 0.0539], ["C", 0.1667, 0.5, 0.0676], ["C", 0.3333, 0.8333, 0.0676], ["C", 0.1667, 1.0, 0.0676], ["C", 0.3333, 0.3333, 0.0676], ["C", 0.5, 0.6667, 0.0676], ["C", 0.5, 0.1667, 0.0676], ["C", 0.6667, 0.5, 0.0676], ["C", 0.8333, 0.8333, 0.0676], ["C", 0.6667, 1.0, 0.0676], ["C", 0.8333, 0.3333, 0.0676], ["C", 0.0, 0.6667, 0.0676], ["C", 0.0, 0.1667, 0.0676], ["Si", 0.1667, 0.5, 0.1083], ["Si", 0.3333, 0.8333, 0.1083], ["Si", 0.1667, 1.0, 0.1083], ["Si", 0.3333, 0.3333, 0.1083], ["Si", 0.5, 0.6667, 0.1083], ["Si", 0.5, 0.1667, 0.1083], ["Si", 0.6667, 0.5, 0.1083], ["Si", 0.8333, 0.8333, 0.1083], ["Si", 0.6667, 1.0, 0.1083], ["Si", 0.8333, 0.3333, 0.1083], ["Si", 0.0, 0.6667, 0.1083], ["Si", 0.0, 0.1667, 0.1083], ["C", 0.1667, 0.6667, 0.1219], ["C", 0.3333, 0.0, 0.1219], ["C", 0.1667, 0.1667, 0.1219], ["C", 0.3333, 0.5, 0.1219], ["C", 0.5, 0.8333, 0.1219], ["C", 0.5, 0.3333, 0.1219], ["C", 0.6667, 0.6667, 0.1219], ["C", 0.8333, 0.0, 0.1219], ["C", 0.6667, 0.1667, 0.1219], ["C", 0.8333, 0.5, 0.1219], ["C", 0.0, 0.8333, 0.1219], ["C", 0.0, 0.3333, 0.1219], ["Si", 0.1667, 0.6667, 0.1624], ["Si", 0.3333, 0.0, 0.1624], ["Si", 0.1667, 0.1667, 0.1624], ["Si", 0.3333, 0.5, 0.1624], ["Si", 0.5, 0.8333, 0.1624], ["Si", 0.5, 0.3333, 0.1624], ["Si", 0.6667, 0.6667, 0.1624], ["Si", 0.8333, 0.0, 0.1624], ["Si", 0.6667, 0.1667, 0.1624], ["Si", 0.8333, 0.5, 0.1624], ["Si", 0.0, 0.8333, 0.1624], ["Si", 0.0, 0.3333, 0.1624], ["C", 1.0, 0.5, 0.1759], ["C", 0.1667, 0.8333, 0.1759], ["C", 0.0, 0.0, 0.1759], ["C", 0.1667, 0.3333, 0.1759], ["C", 0.3333, 0.6667, 0.1759], ["C", 0.3333, 0.1667, 0.1759], ["C", 0.5, 0.5, 0.1759], ["C", 0.6667, 0.8333, 0.1759], ["C", 0.5, 1.0, 0.1759], ["C", 0.6667, 0.3333, 0.1759], ["C", 0.8333, 0.6667, 0.1759], ["C", 0.8333, 0.1667, 0.1759], ["Si", 1.0, 0.5, 0.2166], ["Si", 0.1667, 0.8333, 0.2166], ["Si", 0.0, 0.0, 0.2166], ["Si", 0.1667, 0.3333, 0.2166], ["Si", 0.3333, 0.6667, 0.2166], ["Si", 0.3333, 0.1667, 0.2166], ["Si", 0.5, 0.5, 0.2166], ["Si", 0.6667, 0.8333, 0.2166], ["Si", 0.5, 1.0, 0.2166], ["Si", 0.6667, 0.3333, 0.2166], ["Si", 0.8333, 0.6667, 0.2166], ["Si", 0.8333, 0.1667, 0.2166], ["C", 0.1667, 0.6667, 0.2301], ["C", 0.3333, 0.0, 0.2301], ["C", 0.1667, 0.1667, 0.2301], ["C", 0.3333, 0.5, 0.2301], ["C", 0.5, 0.8333, 0.2301], ["C", 0.5, 0.3333, 0.2301], ["C", 0.6667, 0.6667, 0.2301], ["C", 0.8333, 0.0, 0.2301], ["C", 0.6667, 0.1667, 0.2301], ["C", 0.8333, 0.5, 0.2301], ["C", 0.0, 0.8333, 0.2301], ["C", 0.0, 0.3333, 0.2301], ["H", 0.1667, 0.6667, 0.2532], ["H", 0.3333, 0.0, 0.2532], ["H", 0.1667, 0.1667, 0.2532], ["H", 0.3333, 0.5, 0.2532], ["H", 0.5, 0.8333, 0.2532], ["H", 0.5, 0.3333, 0.2532], ["H", 0.6667, 0.6667, 0.2532], ["H", 0.8333, 0.0, 0.2532], ["H", 0.6667, 0.1667, 0.2532], ["H", 0.8333, 0.5, 0.2532], ["H", 0.0, 0.8333, 0.2532], ["H", 0.0, 0.3333, 0.2532], ["Nb", 0.3534, 0.3715, 0.9407], ["O", 0.7177, 0.428, 0.851], ["O", 0.8937, 0.9829, 0.6774], ["O", 0.1641, 0.9179, 0.9129], ["Nb", 0.6471, 0.6524, 0.6521], ["O", 0.9816, 0.2181, 0.7315], ["Nb", 0.8229, 0.0007, 0.9384], ["O", 0.4938, 0.7002, 0.7625], ["O", 0.6709, 0.3293, 0.9647], ["Nb", 0.6904, 0.2538, 0.8337], ["O", 0.4656, 0.4073, 0.8524], ["O", 0.9178, 0.7073, 0.732], ["O", 0.4544, 0.1548, 0.6871], ["O", 0.332, 0.1533, 0.6253], ["O", 0.8269, 0.6736, 0.8998], ["O", 0.9282, 0.9259, 0.9151], ["O", 0.176, 0.3277, 0.8342], ["Nb", 0.578, 0.3041, 0.6629], ["O", 0.7048, 0.0976, 0.752], ["Nb", 0.9331, 0.8478, 0.7072], ["O", 0.4378, 0.6632, 0.8239], ["O", 0.3495, 0.851, 0.6755], ["O", 0.5896, 0.0991, 0.8531], ["O", 0.6607, 0.0412, 0.6729], ["Hf", 0.9773, 0.156, 0.8274], ["O", 0.1108, 0.0032, 0.725], ["O", 0.4824, 0.4066, 0.9091], ["O", 0.7723, 0.673, 0.6861], ["Nb", 0.1962, 0.5878, 0.9355], ["O", 0.9812, 0.0221, 0.9649], ["O", 0.9505, 0.4786, 0.7259], ["O", 0.5852, 0.2331, 0.799], ["O", 0.4913, 0.5031, 0.9652], ["O", 0.8273, 0.9117, 0.7343], ["O", 0.9888, 0.3061, 0.6763], ["O", 0.5398, 0.7221, 0.6716], ["Nb", 0.0772, 0.4197, 0.7173], ["Nb", 0.8642, 0.066, 0.7568], ["O", 0.6618, 0.8246, 0.6249], ["Nb", 0.5644, 0.1503, 0.7622], ["O", 0.3285, 0.6598, 0.9667], ["Nb", 0.535, 0.8189, 0.7944], ["Nb", 0.3737, 0.4599, 0.828], ["O", 0.3213, 0.7652, 0.9175], ["O", 0.8203, 0.1429, 0.9149], ["O", 0.6566, 0.3257, 0.7433], ["O", 0.6809, 0.8582, 0.9641], ["O", 0.8903, 0.9856, 0.8536], ["Nb", 0.2976, 0.1389, 0.7139], ["Hf", 0.1551, 0.49, 0.6478], ["O", 0.5371, 0.4476, 0.6697], ["Nb", 0.4889, 0.8629, 0.6556], ["O", 0.4986, 0.0089, 0.9645], ["Nb", 0.4243, 0.4982, 0.7514], ["Nb", 0.7895, 0.837, 0.8824], ["Nb", 0.9952, 0.7652, 0.9287], ["O", 0.1722, 0.3451, 0.6244], ["Hf", 0.7653, 0.5091, 0.7191], ["O", 0.0606, 0.8578, 0.6763], ["O", 0.3377, 0.1988, 0.9615], ["O", 0.389, 0.0734, 0.7427], ["O", 0.004, 0.1246, 0.7871], ["O", 0.8128, 0.1548, 0.9657], ["O", 0.4156, 0.4284, 0.7895], ["O", 0.4972, 0.9844, 0.6235], ["O", 0.2558, 0.4647, 0.9185], ["O", 0.2369, 0.4853, 0.7431], ["Nb", 0.6553, 0.4872, 0.8844], ["O", 0.172, 0.8578, 0.6239], ["O", 0.6512, 0.3151, 0.6247], ["O", 0.6736, 0.8683, 0.9059], ["O", 0.5109, 0.1107, 0.9127], ["O", 0.0152, 0.0093, 0.6238], ["O", 0.7321, 0.9361, 0.7939], ["O", 0.4712, 0.9421, 0.7864], ["O", 0.1691, 0.8363, 0.9635], ["O", 0.2183, 0.1459, 0.6763], ["O", 0.8659, 0.254, 0.8247], ["O", 0.0369, 0.5004, 0.9645], ["O", 0.0087, 0.5038, 0.6249], ["O", 0.3278, 0.6671, 0.6261], ["O", 0.0396, 0.6251, 0.9185], ["O", 0.8673, 0.6908, 0.9626], ["O", 0.7323, 0.3932, 0.9057], ["O", 0.1905, 0.3411, 0.9659], ["Hf", 0.6961, 0.2262, 0.9315], ["O", 0.5101, 0.5272, 0.6228], ["O", 0.3338, 0.3095, 0.73], ["O", 0.8443, 0.1561, 0.624], ["Nb", 0.1534, 0.9994, 0.6476], ["O", 0.7472, 0.3903, 0.6833], ["O", 0.6626, 0.6637, 0.8639], ["O", 0.8044, 0.6716, 0.6254], ["Hf", 0.3489, 0.9507, 0.932], ["Nb", 0.8528, 0.1171, 0.6634], ["O", 0.5957, 0.5394, 0.7344], ["O", 0.2025, 0.5445, 0.6884]]}, "structure_after_r2scan": {"lattice_angstrom": [[9.228, 5.328, 0.0], [-9.228, 5.328, 0.0], [0.0, 0.0, 46.502]], "sites_fractional": [["Si", 0.0001, 0.5002, 0.5894], ["Si", 0.1671, 0.8361, 0.5897], ["Si", 0.003, 0.0024, 0.5891], ["Si", 0.1707, 0.3349, 0.5887], ["Si", 0.3352, 0.6682, 0.5899], ["Si", 0.3361, 0.1673, 0.5893], ["Si", 0.5034, 0.505, 0.5877], ["Si", 0.6686, 0.8309, 0.589], ["Si", 0.5029, 0.9983, 0.59], ["Si", 0.6654, 0.3321, 0.5896], ["Si", 0.8312, 0.6682, 0.5896], ["Si", 0.8384, 0.1651, 0.5891], ["C", 0.1677, 0.6688, 0.5767], ["C", 0.3366, 0.0007, 0.5763], ["C", 0.1696, 0.1675, 0.5758], ["C", 0.335, 0.5025, 0.5754], ["C", 0.5017, 0.8328, 0.5762], ["C", 0.5004, 0.3342, 0.5759], ["C", 0.6689, 0.6681, 0.5742], ["C", 0.8352, 0.9985, 0.5757], ["C", 0.6698, 0.1666, 0.5769], ["C", 0.833, 0.5004, 0.577], ["C", 0.0001, 0.834, 0.5763], ["C", 0.0018, 0.334, 0.5757], ["Si", 0.1671, 0.6672, 0.5356], ["Si", 0.334, 1.0, 0.5355], ["Si", 0.1672, 0.1667, 0.5352], ["Si", 0.3336, 0.5008, 0.5351], ["Si", 0.4999, 0.8327, 0.5354], ["Si", 0.4998, 0.3332, 0.5352], ["Si", 0.6672, 0.6671, 0.5346], ["Si", 0.8336, 0.9993, 0.5351], ["Si", 0.6673, 0.1665, 0.5356], ["Si", 0.8331, 0.5, 0.5356], ["Si", 0.9996, 0.8333, 0.5354], ["Si", 0.0001, 0.3333, 0.5352], ["C", 0.1667, 0.5, 0.5217], ["C", 0.3333, 0.8333, 0.5217], ["C", 0.1667, 1.0, 0.5217], ["C", 0.3333, 0.3333, 0.5217], ["C", 0.5, 0.6667, 0.5217], ["C", 0.5, 0.1667, 0.5217], ["C", 0.6667, 0.5, 0.5217], ["C", 0.8333, 0.8333, 0.5217], ["C", 0.6667, 1.0, 0.5217], ["C", 0.8333, 0.3333, 0.5217], ["C", 0.0, 0.6667, 0.5217], ["C", 0.0, 0.1667, 0.5217], ["Si", 0.1667, 0.5, 0.481], ["Si", 0.3333, 0.8333, 0.481], ["Si", 0.1667, 1.0, 0.481], ["Si", 0.3333, 0.3333, 0.481], ["Si", 0.5, 0.6667, 0.481], ["Si", 0.5, 0.1667, 0.481], ["Si", 0.6667, 0.5, 0.481], ["Si", 0.8333, 0.8333, 0.481], ["Si", 0.6667, 1.0, 0.481], ["Si", 0.8333, 0.3333, 0.481], ["Si", 0.0, 0.6667, 0.481], ["Si", 0.0, 0.1667, 0.481], ["C", 0.1667, 0.6667, 0.4675], ["C", 0.3333, 0.0, 0.4675], ["C", 0.1667, 0.1667, 0.4675], ["C", 0.3333, 0.5, 0.4675], ["C", 0.5, 0.8333, 0.4675], ["C", 0.5, 0.3333, 0.4675], ["C", 0.6667, 0.6667, 0.4675], ["C", 0.8333, 0.0, 0.4675], ["C", 0.6667, 0.1667, 0.4675], ["C", 0.8333, 0.5, 0.4675], ["C", 0.0, 0.8333, 0.4675], ["C", 0.0, 0.3333, 0.4675], ["Si", 0.1667, 0.6667, 0.4269], ["Si", 0.3333, 0.0, 0.4269], ["Si", 0.1667, 0.1667, 0.4269], ["Si", 0.3333, 0.5, 0.4269], ["Si", 0.5, 0.8333, 0.4269], ["Si", 0.5, 0.3333, 0.4269], ["Si", 0.6667, 0.6667, 0.4269], ["Si", 0.8333, 0.0, 0.4269], ["Si", 0.6667, 0.1667, 0.4269], ["Si", 0.8333, 0.5, 0.4269], ["Si", 0.0, 0.8333, 0.4269], ["Si", 0.0, 0.3333, 0.4269], ["C", 1.0, 0.5, 0.4135], ["C", 0.1667, 0.8333, 0.4135], ["C", 0.0, 0.0, 0.4135], ["C", 0.1667, 0.3333, 0.4135], ["C", 0.3333, 0.6667, 0.4135], ["C", 0.3333, 0.1667, 0.4135], ["C", 0.5, 0.5, 0.4135], ["C", 0.6667, 0.8333, 0.4135], ["C", 0.5, 1.0, 0.4135], ["C", 0.6667, 0.3333, 0.4135], ["C", 0.8333, 0.6667, 0.4135], ["C", 0.8333, 0.1667, 0.4135], ["Si", 1.0, 0.5, 0.3727], ["Si", 0.1667, 0.8333, 0.3727], ["Si", 0.0, 0.0, 0.3727], ["Si", 0.1667, 0.3333, 0.3727], ["Si", 0.3333, 0.6667, 0.3727], ["Si", 0.3333, 0.1667, 0.3727], ["Si", 0.5, 0.5, 0.3727], ["Si", 0.6667, 0.8333, 0.3727], ["Si", 0.5, 1.0, 0.3727], ["Si", 0.6667, 0.3333, 0.3727], ["Si", 0.8333, 0.6667, 0.3727], ["Si", 0.8333, 0.1667, 0.3727], ["C", 0.1667, 0.6667, 0.3592], ["C", 0.3333, 0.0, 0.3592], ["C", 0.1667, 0.1667, 0.3592], ["C", 0.3333, 0.5, 0.3592], ["C", 0.5, 0.8333, 0.3592], ["C", 0.5, 0.3333, 0.3592], ["C", 0.6667, 0.6667, 0.3592], ["C", 0.8333, 0.0, 0.3592], ["C", 0.6667, 0.1667, 0.3592], ["C", 0.8333, 0.5, 0.3592], ["C", 0.0, 0.8333, 0.3592], ["C", 0.0, 0.3333, 0.3592], ["H", 0.1667, 0.6667, 0.3362], ["H", 0.3333, 0.0, 0.3362], ["H", 0.1667, 0.1667, 0.3362], ["H", 0.3333, 0.5, 0.3362], ["H", 0.5, 0.8333, 0.3362], ["H", 0.5, 0.3333, 0.3362], ["H", 0.6667, 0.6667, 0.3362], ["H", 0.8333, 0.0, 0.3362], ["H", 0.6667, 0.1667, 0.3362], ["H", 0.8333, 0.5, 0.3362], ["H", 0.0, 0.8333, 0.3362], ["H", 0.0, 0.3333, 0.3362], ["Si", 0.0075, 0.4999, 0.9992], ["Si", 0.1667, 0.8336, 0.9996], ["Si", 0.9965, 0.0025, 0.9996], ["Si", 0.1672, 0.3316, 0.0014], ["Si", 0.3339, 0.6674, 0.0019], ["Si", 0.3332, 0.1701, 0.9986], ["Si", 0.5005, 0.5018, 0.0015], ["Si", 0.6675, 0.836, 0.0004], ["Si", 0.5019, 0.0035, 0.9996], ["Si", 0.6698, 0.3339, 0.9997], ["Si", 0.8407, 0.6701, 0.9984], ["Si", 0.8299, 0.1634, 0.0008], ["C", 0.1677, 0.6687, 0.014], ["C", 0.3336, 0.0026, 0.0121], ["C", 0.1665, 0.1651, 0.0135], ["C", 0.334, 0.5005, 0.0146], ["C", 0.501, 0.8356, 0.0134], ["C", 0.5013, 0.3345, 0.0129], ["C", 0.6701, 0.6681, 0.0121], ["C", 0.8322, 0.9996, 0.0146], ["C", 0.6664, 0.1674, 0.0142], ["C", 0.8382, 0.5021, 0.012], ["C", 0.0019, 0.8369, 0.0128], ["C", 0.9995, 0.331, 0.0133], ["Si", 0.1663, 0.667, 0.0542], ["Si", 0.3331, 0.0007, 0.0535], ["Si", 0.1665, 0.1656, 0.054], ["Si", 0.3332, 0.4998, 0.0547], ["Si", 0.5004, 0.8343, 0.0541], ["Si", 0.4999, 0.3329, 0.0538], ["Si", 0.6678, 0.6669, 0.0537], ["Si", 0.8331, 0.9999, 0.0545], ["Si", 0.6664, 0.1665, 0.0542], ["Si", 0.8346, 0.5005, 0.0534], ["Si", 0.0003, 0.834, 0.0537], ["Si", 0.9995, 0.3327, 0.054], ["C", 0.1667, 0.5, 0.0676], ["C", 0.3333, 0.8333, 0.0676], ["C", 0.1667, 1.0, 0.0676], ["C", 0.3333, 0.3333, 0.0676], ["C", 0.5, 0.6667, 0.0676], ["C", 0.5, 0.1667, 0.0676], ["C", 0.6667, 0.5, 0.0676], ["C", 0.8333, 0.8333, 0.0676], ["C", 0.6667, 1.0, 0.0676], ["C", 0.8333, 0.3333, 0.0676], ["C", 0.0, 0.6667, 0.0676], ["C", 0.0, 0.1667, 0.0676], ["Si", 0.1667, 0.5, 0.1083], ["Si", 0.3333, 0.8333, 0.1083], ["Si", 0.1667, 1.0, 0.1083], ["Si", 0.3333, 0.3333, 0.1083], ["Si", 0.5, 0.6667, 0.1083], ["Si", 0.5, 0.1667, 0.1083], ["Si", 0.6667, 0.5, 0.1083], ["Si", 0.8333, 0.8333, 0.1083], ["Si", 0.6667, 1.0, 0.1083], ["Si", 0.8333, 0.3333, 0.1083], ["Si", 0.0, 0.6667, 0.1083], ["Si", 0.0, 0.1667, 0.1083], ["C", 0.1667, 0.6667, 0.1219], ["C", 0.3333, 0.0, 0.1219], ["C", 0.1667, 0.1667, 0.1219], ["C", 0.3333, 0.5, 0.1219], ["C", 0.5, 0.8333, 0.1219], ["C", 0.5, 0.3333, 0.1219], ["C", 0.6667, 0.6667, 0.1219], ["C", 0.8333, 0.0, 0.1219], ["C", 0.6667, 0.1667, 0.1219], ["C", 0.8333, 0.5, 0.1219], ["C", 0.0, 0.8333, 0.1219], ["C", 0.0, 0.3333, 0.1219], ["Si", 0.1667, 0.6667, 0.1624], ["Si", 0.3333, 0.0, 0.1624], ["Si", 0.1667, 0.1667, 0.1624], ["Si", 0.3333, 0.5, 0.1624], ["Si", 0.5, 0.8333, 0.1624], ["Si", 0.5, 0.3333, 0.1624], ["Si", 0.6667, 0.6667, 0.1624], ["Si", 0.8333, 0.0, 0.1624], ["Si", 0.6667, 0.1667, 0.1624], ["Si", 0.8333, 0.5, 0.1624], ["Si", 0.0, 0.8333, 0.1624], ["Si", 0.0, 0.3333, 0.1624], ["C", 1.0, 0.5, 0.1759], ["C", 0.1667, 0.8333, 0.1759], ["C", 0.0, 0.0, 0.1759], ["C", 0.1667, 0.3333, 0.1759], ["C", 0.3333, 0.6667, 0.1759], ["C", 0.3333, 0.1667, 0.1759], ["C", 0.5, 0.5, 0.1759], ["C", 0.6667, 0.8333, 0.1759], ["C", 0.5, 1.0, 0.1759], ["C", 0.6667, 0.3333, 0.1759], ["C", 0.8333, 0.6667, 0.1759], ["C", 0.8333, 0.1667, 0.1759], ["Si", 1.0, 0.5, 0.2166], ["Si", 0.1667, 0.8333, 0.2166], ["Si", 0.0, 0.0, 0.2166], ["Si", 0.1667, 0.3333, 0.2166], ["Si", 0.3333, 0.6667, 0.2166], ["Si", 0.3333, 0.1667, 0.2166], ["Si", 0.5, 0.5, 0.2166], ["Si", 0.6667, 0.8333, 0.2166], ["Si", 0.5, 1.0, 0.2166], ["Si", 0.6667, 0.3333, 0.2166], ["Si", 0.8333, 0.6667, 0.2166], ["Si", 0.8333, 0.1667, 0.2166], ["C", 0.1667, 0.6667, 0.2301], ["C", 0.3333, 0.0, 0.2301], ["C", 0.1667, 0.1667, 0.2301], ["C", 0.3333, 0.5, 0.2301], ["C", 0.5, 0.8333, 0.2301], ["C", 0.5, 0.3333, 0.2301], ["C", 0.6667, 0.6667, 0.2301], ["C", 0.8333, 0.0, 0.2301], ["C", 0.6667, 0.1667, 0.2301], ["C", 0.8333, 0.5, 0.2301], ["C", 0.0, 0.8333, 0.2301], ["C", 0.0, 0.3333, 0.2301], ["H", 0.1667, 0.6667, 0.2532], ["H", 0.3333, 0.0, 0.2532], ["H", 0.1667, 0.1667, 0.2532], ["H", 0.3333, 0.5, 0.2532], ["H", 0.5, 0.8333, 0.2532], ["H", 0.5, 0.3333, 0.2532], ["H", 0.6667, 0.6667, 0.2532], ["H", 0.8333, 0.0, 0.2532], ["H", 0.6667, 0.1667, 0.2532], ["H", 0.8333, 0.5, 0.2532], ["H", 0.0, 0.8333, 0.2532], ["H", 0.0, 0.3333, 0.2532], ["Nb", 0.3445, 0.3623, 0.9418], ["O", 0.619, 0.3283, 0.8562], ["O", 0.864, 0.8936, 0.671], ["O", 0.1576, 0.9149, 0.9138], ["Nb", 0.6568, 0.6453, 0.6508], ["O", 0.9544, 0.1775, 0.7231], ["Nb", 0.8132, 0.9762, 0.9385], ["O", 0.4793, 0.6494, 0.7637], ["O", 0.6721, 0.3247, 0.9652], ["Nb", 0.5949, 0.1646, 0.8343], ["O", 0.353, 0.3499, 0.8479], ["O", 0.8918, 0.6587, 0.7298], ["O", 0.3579, 0.1023, 0.6767], ["O", 0.3358, 0.1608, 0.6254], ["O", 0.8226, 0.6459, 0.9015], ["O", 0.9112, 0.8969, 0.9149], ["O", 0.0703, 0.2367, 0.8241], ["Nb", 0.5274, 0.2708, 0.6582], ["O", 0.6678, 0.031, 0.751], ["Nb", 0.9098, 0.8007, 0.7049], ["O", 0.3384, 0.5927, 0.8184], ["O", 0.4038, 0.8642, 0.6804], ["O", 0.4789, 0.9996, 0.8491], ["O", 0.7171, 0.0257, 0.6713], ["Hf", 0.867, 0.0534, 0.8223], ["O", 0.0492, 0.9779, 0.7297], ["O", 0.4771, 0.3761, 0.911], ["O", 0.7636, 0.6173, 0.6837], ["Nb", 0.2003, 0.5916, 0.9357], ["O", 0.9768, 0.0093, 0.9647], ["O", 0.9184, 0.4278, 0.7227], ["O", 0.5238, 0.1604, 0.7958], ["O", 0.4857, 0.496, 0.9652], ["O", 0.7744, 0.8429, 0.7261], ["O", 0.0047, 0.2873, 0.6722], ["O", 0.5475, 0.7096, 0.6709], ["Nb", 0.0573, 0.3888, 0.7116], ["Nb", 0.8355, 0.0179, 0.7449], ["O", 0.6684, 0.8222, 0.6243], ["Nb", 0.5228, 0.0889, 0.7589], ["O", 0.3316, 0.6605, 0.9669], ["Nb", 0.4733, 0.7571, 0.7954], ["Nb", 0.2657, 0.3826, 0.8208], ["O", 0.3247, 0.7707, 0.9183], ["O", 0.7979, 0.1078, 0.9149], ["O", 0.6344, 0.2689, 0.7434], ["O", 0.6732, 0.8462, 0.9651], ["O", 0.8541, 0.9254, 0.8541], ["Nb", 0.2332, 0.0802, 0.7132], ["Hf", 0.1577, 0.4895, 0.6462], ["O", 0.5144, 0.4258, 0.6677], ["Nb", 0.528, 0.8727, 0.6562], ["O", 0.5027, 0.0136, 0.9642], ["Nb", 0.3962, 0.4532, 0.7492], ["Nb", 0.7619, 0.7858, 0.884], ["Nb", 0.9926, 0.7566, 0.9294], ["O", 0.1773, 0.3433, 0.6237], ["Hf", 0.7341, 0.4531, 0.7175], ["O", 0.1029, 0.874, 0.6846], ["O", 0.3336, 0.1894, 0.9623], ["O", 0.3528, 0.0317, 0.7368], ["O", 0.9138, 0.0354, 0.7809], ["O", 0.8117, 0.1447, 0.9658], ["O", 0.3504, 0.3607, 0.7848], ["O", 0.5068, 0.9884, 0.6252], ["O", 0.2614, 0.465, 0.9198], ["O", 0.2154, 0.4442, 0.738], ["Nb", 0.6479, 0.4438, 0.8893], ["O", 0.1622, 0.8585, 0.6248], ["O", 0.6463, 0.3218, 0.6247], ["O", 0.653, 0.8261, 0.9075], ["O", 0.507, 0.1093, 0.9123], ["O", 0.0198, 0.0181, 0.6253], ["O", 0.6569, 0.872, 0.8089], ["O", 0.4184, 0.8792, 0.7807], ["O", 0.168, 0.8308, 0.9639], ["O", 0.1336, 0.1276, 0.6757], ["O", 0.771, 0.1673, 0.8288], ["O", 0.0423, 0.5003, 0.9649], ["O", 0.008, 0.4997, 0.6247], ["O", 0.3299, 0.6646, 0.626], ["O", 0.045, 0.6225, 0.9184], ["O", 0.8653, 0.6848, 0.9632], ["O", 0.7544, 0.3759, 0.9084], ["O", 0.1865, 0.3312, 0.9665], ["Hf", 0.6877, 0.2022, 0.9345], ["O", 0.5169, 0.5267, 0.6223], ["O", 0.3035, 0.2624, 0.7257], ["O", 0.8577, 0.1521, 0.624], ["Nb", 0.1715, 0.0058, 0.6507], ["O", 0.6681, 0.3054, 0.6848], ["O", 0.6379, 0.6015, 0.8675], ["O", 0.8126, 0.6712, 0.6246], ["Hf", 0.3441, 0.9537, 0.9322], ["Nb", 0.9053, 0.0864, 0.658], ["O", 0.5688, 0.4795, 0.7342], ["O", 0.1749, 0.5441, 0.6872]]}, "definitions": "The barrier for holes is the channel's valence edge less the insulator's, and that for electrons is the insulator's conduction edge less the channel's. By our own rule, the glass's valence edge passes over one filled level for every 20 anions, which in oxides usually puts it 0.2 to 0.7 eV under the highest, and with nitrogen can put it further. Its conduction edge passes over up to as many empty levels that are spread over fewer than ten atoms.", "run_times": ["r²SCAN and HSE06 on the channel's crystal (8 atoms): 8 s on 16 vCPUs (Intel Xeon).", "melt, quench and vibrations of the glass with PET-MAD, 6 runs (102 atoms): 2,470 to 2,648 s each on 4 vCPUs (AMD EPYC).", "r²SCAN relaxation of the glass in the DFT code, 6 runs (102 atoms): 309 to 752 s each on 16 vCPUs (AMD EPYC, Intel Xeon).", "levels of the glass in the DFT code, once with HSE06 and twice with dielectric-dependent PBE0, 6 runs (102 atoms): 361 to 757 s each on 16 vCPUs (AMD EPYC, Intel Xeon).", "melt and quench of the insulator on the channel with PET-MAD, 10 runs (265 atoms): 871 to 1,780 s each on 16 vCPUs (AMD EPYC, Intel Xeon).", "r²SCAN relaxation of the stack in the DFT code, 10 runs (361 atoms): 284 to 570 s each on 16 vCPUs (Intel Xeon)."]}